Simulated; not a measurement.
{"formula": "Ca2Rh2ZnSn3", "space_group": "Cm", "property": "orbital make-up of the electronic states", "method": {"name": "r²SCAN, with Löwdin's projections of the states", "program": "our DFT code", "known_error": "In our tests on 61 crystals, our DFT code and VASP agreed within 0.05 eV on a centre and 1 point on a share nine times in ten, but another choice of orbitals often changes a share by 10 to 60% of itself, and typically moves a centre by 0.1 eV, or by 0.3 for an early metal's d and 0.7 for a metal's p."}, "notes": ["Our DFT code projects the states on free atoms' orbitals, made orthogonal by Löwdin's method, and our own script averages over energy, so counts and shares are approximate.", "A shell's centre is the mean energy of the middle 80% of its filled states, over all its element's atoms, and its marks are the means around their 10% and 90% points. Its count includes its share of the bonds, so a formally empty shell has one too.", "In our tests against measurement (in arXiv:1505.05245 and arXiv:2007.11150), r²SCAN put the d states of Zn and Cd 1.6 to 3.2 eV too high.", "Energies are from the Fermi level, and states are counted down to −12 eV, or −17 for Zn 3d, Sn 5s and Sn 5p. A shell may have gaps between its marks, so its centre is a mean and needn't be a level. Weight in a distant band can pull a mark far out, and the centre too.", "Densities of states are of both spins, and are converged to about 5%, except beside narrow peaks and in dips. Those at the Fermi level are averaged over about 0.1 eV, so beside a steep edge they take in its tail.", "The rest of the states lies in shells that aren't named, such as most elements' outer s, or in no orbital, as between the atoms. Most metals' empty p shells aren't projected on, so their neighbours' counts and shares take in part of that weight.", "The empty d shell of Ca is projected on for the shares, and not for the counts.", "The d shell of Ca is wide enough to take in part of the neighbours' states, so its weight at the Fermi level can be too high.", "These states are calculated without spin–orbit coupling, which would split Sn 5p."], "values": {"filled_shells": {"Rh 4d": {"electrons_per_atom": 8.7, "centre_eV": -2.33, "lower_mark_eV": -4.0, "upper_mark_eV": -1.0}, "Zn 3d": {"electrons_per_atom": 10.0, "centre_eV": -7.16, "lower_mark_eV": -7.3, "upper_mark_eV": -6.9}, "Sn 5s": {"electrons_per_atom": 1.5, "centre_eV": -7.65, "lower_mark_eV": -9.6, "upper_mark_eV": -2.9}, "Sn 5p": {"electrons_per_atom": 3.1, "centre_eV": -2.94, "lower_mark_eV": -6.2, "upper_mark_eV": -0.6}}, "states_at_the_fermi_level_per_eV_per_atom": 0.43, "mean_states_per_eV_per_atom_in_ranges_from_the_fermi_level": {"−1.5 to 0 eV": 0.57, "−0.3 to 0 eV": 0.44, "0 to 0.3 eV": 0.41, "0 to 1.5 eV": 0.33}, "shares_at_the_fermi_level_percent": {"Sn 5p": 35, "Rh 4d": 27, "Ca 3d": 18, "Sn 5s": 4, "the rest": 16}, "states_at_the_fermi_level_per_eV_per_atom_of_its_element": {"Ca 3d": 0.3, "Rh 4d": 0.47, "Zn 3d": 0.012, "Sn 5s": 0.049, "Sn 5p": 0.4}}, "structure": {"cell": {"a": 10.615, "b": 4.348, "c": 7.419, "beta": 90.29}, "sites": [["Ca", "2a", 0, 0, 0], ["Ca", "2a", 0.1317, 0, 0.4781], ["Rh", "2a", 0.2738, 0, 0.9919], ["Rh", "2a", 0.851, 0, 0.4953], ["Zn", "2a", 0.7232, 0, 0.1881], ["Sn", "2a", 0.4141, 0, 0.2899], ["Sn", "2a", 0.4175, 0, 0.6937], ["Sn", "2a", 0.708, 0, 0.8]], "relaxed_in": "r²SCAN", "starting_structure": "a calculated one from the Open Quantum Materials Database"}, "ground_state": {"method": "r²SCAN", "program": "our DFT code", "energy_above_hull_meV_per_atom": 24, "magnetic_order": "none"}, "notes_on_the_results": {"notes": ["Within 1.5 eV of the Fermi level the density of states, per eV and atom and averaged over about 0.1 eV, is highest (0.74) at −1.45 eV. Within 1.5 eV of the Fermi level it is lowest (0.26) at +1.15 eV."]}, "run_times": {"this_property": ["Our DFT code, r²SCAN single point with density of states, 2 runs (8 atoms, 405 k-points, 2,304-point k-mesh for the density of states): 57 to 69 s each on 16 vCPUs (AMD EPYC).", "Of these, the runs added for the analysis of the shells (methods run: r²SCAN) used 18 vCPU-minutes.", "Of these, the runs added for the analysis of the Fermi level (methods run: r²SCAN) used 15 vCPU-minutes.", "A calculation may also rest on runs that weren't added for it."]}}